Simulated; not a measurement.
{"material": "P4₂/mnm RuO₂(100) on P-3m1 SiTe₂(01-11)", "family": "joints between two conductors", "design": {"substrate": "SiTe2", "film": "RuO2", "fit": 1}, "method": "One abrupt interface between two stoichiometric slabs in vacuum, at 0 K, with the film strained to the substrate. Indices are on the axes of each space group's standard setting. Each crystal was relaxed beforehand in r²SCAN+rVV10 in VASP. The learned potential PET-MAD ranked its faces and endings, and with D3 chose the arrangement, and but for magnetic metals and some other magnets set the film's thinning and inner displacements and each slab's far face, which DFT holds as they are. r²SCAN+rVV10 in our DFT code (PAW, 480 eV, dipole correction) relaxed up to 6 Å on each side of the interface, and the same atoms of each slab alone, for up to three pairs of endings. The values are those of the pair with the highest work of separation less the cost of its two cuts, which is the potential's less what the bare slabs gain in DFT.", "check_against_measurements": {"summary": "The works were compared with published values for 30 pairs. The 6 pairs of solid elements, whose values rest on estimated surface energies, were 0.27 J/m² off (root mean square), but the 24 of a metal on a carbide, nitride or boride, mostly measured as liquid drops and then raised by 28% (the median by which the solid metals' calculated surface energies exceed their liquids' measured surface tensions), were 1.3 J/m² too high on average, and their differences hardly beat predicting none (1.15 against 1.26 J/m²). The work functions of 41 faces, nearly all of elements, were 0.31 eV off, and 0.11 eV too low on average. Works between other compounds, and the distance, are unchecked. About a fifth of the library was added after this comparison: most of its magnets, ordered alloys and semimetals, every crystal of over 24 atoms, and those with Pr, Nd or a noble gas.", "properties": {"work of separation": {"bar": "missed, with an error in a change of 1.18 J/m², against a bar of 0.45 and 1.44 for predicting no change", "least_change_taken_as_resolved": "1.45 J/m²"}, "contact potential": {"bar": "missed, with an error in a change of 0.41 eV, against a bar of 0.30 and 0.82 for predicting no change", "least_change_taken_as_resolved": "0.45 eV"}}}, "warnings": ["Nothing tests how far the two crystals would react in time, or whether this interface could be grown. Other faces, endings or oxygen contents can give very different values."], "caution": "Some of these results are doubtful; see the notes after them.", "substrate": {"formula": "SiTe2", "space_group": "P-3m1", "lattice_lengths_A": [3.786, 3.786, 6.783], "face": "(01-11)", "cells_in_the_ending": 1, "outer_planes_before_relaxing": "SiTe, Te at 0.6 Å, SiTe at 3.1 Å", "on_the_relaxed_bare_face": "each element's outermost atom lies at a depth of 0.0 Å for Te and 1.6 Å for Si", "bare_work_function_eV": 4.67}, "film": {"formula": "RuO2", "space_group": "P4_2/mnm", "lattice_lengths_A": [4.469, 4.469, 3.11], "face": "(100)", "cells_in_the_ending": 1, "outer_planes_before_relaxing": "O, Ru at 0.9 Å, O at 1.7 Å, O at 2.2 Å", "on_the_relaxed_bare_face": "each element's outermost atom lies at a depth of 0.0 Å for O and 0.9 Å for Ru", "note": "The lattice lengths are the unstrained crystal's, and the bare levels the strained film's.", "bare_work_function_eV": 5.73}, "fit": "6 cells of RuO₂(100) on 3 of SiTe₂(01-11), with [021] along [10-1-1], in 85.6 Å² and 144 atoms; the film is strained by +4.4% and −1.7% in the plane and −1.9% along its normal", "values": {"work_of_separation_J_per_m2": 1.34, "shortest_distance_across_A": 1.63, "contact_potential_eV": 1.07}, "standard_errors": {}, "definitions": {"work_of_separation_J_per_m2": "The energy to part the interface into two relaxed slabs, with the film still strained.", "shortest_distance_across_A": "The shortest distance between an atom of the substrate and one of the film.", "contact_potential_eV": "The film's work function less the substrate's, on the bare faces that join."}, "search": ["the learned potential PET-MAD, with D3's dispersion, relaxed 32 placings, and has a work of separation of 1.30 J/m² for this one", "SiTe₂ ends, before relaxing and in one cell of its face, in SiTe, Te at 0.6 Å, SiTe at 3.1 Å", "RuO₂ ends, before relaxing and in one cell of its face, in O, Ru at 0.9 Å, O at 1.7 Å, O at 2.2 Å"], "other_endings": [], "bonding": "shortest distance across 1.63 Å (O–Si, the film's atom first); contacts within 1.17 times their covalent radii and 0.7 Å of both atoms' shortest: O–Si 3.5 per nm² at 1.63–1.66 Å, O–Te 1.2 per nm² at 2.02 Å, Ru–Si 1.2 per nm² at 2.30 Å, Ru–Te 4.7 per nm² at 2.73–3.04 Å", "structure": {"cell_A": [[5.679, 7.534, 0.0], [-5.679, 7.534, 0.0], [0.0, 0.0, 38.4]], "symbols": "Te Si Te Te Si Te Te Si Te Te Si Te Te Si Te Te Si Te Te Si Te Te Si Te Te Si Te Te Si Te Te Si Te Te Si Te O Ru O O Ru O O Ru O O Ru O O Ru O O Ru O O Ru O O Ru O O Ru O O Ru O O Ru O O Ru O O Ru O O Ru O O Ru O O Ru O O Ru O O Ru O O Ru O O Ru O O Ru O O Ru O O Ru O O Ru O O Ru O O Ru O O Ru O O Ru O O Ru O O Ru O O Ru O O Ru O O Ru O O Ru O O Ru O O Ru O", "substrate_atoms": 36, "positions_from_the_learned_potential_A": [[-4.45, 6.15, 6.66], [-0.66, 12.41, 7.75], [2.45, 10.0, 7.6], [-0.06, 12.46, 10.22], [2.02, 10.36, 10.34], [0.07, 8.49, 10.58], [1.86, 10.91, 13.05], [0.11, 8.87, 13.11], [0.08, 14.42, 13.58], [-0.43, 8.37, 17.42], [-2.34, 6.67, 17.99], [1.48, 12.81, 17.04], [3.12, 6.15, 6.66], [1.24, 4.88, 7.75], [-1.34, 10.0, 7.6], [1.83, 4.93, 10.22], [-1.77, 10.36, 10.34], [-3.72, 8.49, 10.58], [-1.89, 10.87, 13.05], [-3.55, 8.83, 13.23], [2.08, 7.37, 14.07], [-3.73, 9.42, 15.84], [-5.15, 7.39, 15.99], [-2.03, 11.3, 17.94], [-0.66, 6.15, 6.66], [-2.55, 4.88, 7.75], [0.56, 2.46, 7.6], [-1.96, 4.93, 10.22], [0.12, 2.83, 10.34], [3.86, 8.49, 10.58], [-0.04, 3.29, 13.08], [3.78, 9.02, 13.07], [-1.64, 7.05, 13.69], [4.44, 8.58, 17.35], [2.05, 7.58, 17.6], [1.34, 5.22, 17.28], [1.78, 5.67, 31.74], [3.18, 4.75, 30.82], [3.03, 6.57, 29.98], [2.05, 4.04, 29.5], [0.41, 4.8, 28.62], [-1.24, 13.09, 27.75], [1.6, 5.55, 27.29], [3.24, 4.79, 26.42], [2.99, 6.55, 25.54], [2.05, 4.04, 25.1], [0.4, 4.79, 24.23], [-1.25, 13.08, 23.37], [1.6, 5.54, 22.9], [3.25, 4.81, 22.02], [3.05, 6.56, 21.23], [2.0, 4.1, 20.63], [0.33, 4.77, 19.78], [-1.32, 12.91, 18.93], [-0.11, 0.65, 31.74], [-4.4, 7.26, 30.82], [1.14, 1.54, 29.98], [0.16, 14.08, 29.5], [4.19, 7.31, 28.62], [-3.13, 8.06, 27.75], [-0.29, 0.53, 27.29], [-4.33, 7.3, 26.42], [1.1, 1.53, 25.54], [0.15, 14.08, 25.1], [4.19, 7.31, 24.22], [-3.16, 8.07, 23.36], [-0.3, 0.52, 22.86], [-4.33, 7.32, 21.98], [1.12, 1.53, 21.14], [0.17, 14.13, 20.53], [4.11, 7.29, 19.81], [-3.11, 7.88, 18.84], [-2.01, 10.69, 31.74], [-0.61, 9.77, 30.82], [-0.75, 11.59, 29.98], [-1.74, 9.06, 29.5], [-3.38, 9.82, 28.62], [0.65, 10.58, 27.75], [-2.19, 10.58, 27.29], [-0.54, 9.82, 26.42], [-0.8, 11.57, 25.54], [-1.74, 9.06, 25.1], [-3.39, 9.82, 24.23], [0.65, 10.59, 23.39], [-2.2, 10.59, 22.89], [-0.54, 9.85, 22.07], [-0.71, 11.61, 21.19], [-1.71, 9.2, 20.67], [-3.42, 9.9, 19.77], [0.87, 10.6, 18.92], [-3.9, 5.67, 31.74], [-2.5, 4.75, 30.82], [-2.65, 6.57, 29.98], [2.05, 11.57, 29.5], [0.41, 12.33, 28.62], [-1.24, 5.55, 27.75], [-4.08, 5.55, 27.29], [-2.44, 4.79, 26.42], [-2.69, 6.55, 25.54], [2.05, 11.57, 25.1], [0.4, 12.34, 24.23], [-1.24, 5.56, 23.38], [-4.1, 5.56, 22.87], [-2.42, 4.82, 22.04], [-2.62, 6.61, 21.24], [2.1, 11.65, 20.66], [0.41, 12.3, 19.8], [-1.48, 5.57, 18.89], [-0.11, 8.18, 31.74], [1.28, 7.26, 30.82], [1.14, 9.08, 29.98], [0.16, 6.55, 29.5], [-1.48, 7.31, 28.62], [2.55, 8.06, 27.75], [-0.29, 8.07, 27.29], [1.35, 7.3, 26.42], [1.1, 9.06, 25.54], [0.15, 6.55, 25.1], [-1.5, 7.31, 24.23], [2.55, 8.07, 23.39], [-0.31, 8.06, 22.9], [1.37, 7.3, 22.05], [1.1, 9.08, 21.25], [0.23, 6.57, 20.66], [-1.39, 7.42, 19.97], [2.24, 7.92, 19.19], [-2.01, 3.16, 31.74], [-0.61, 2.24, 30.82], [-0.75, 4.05, 29.98], [3.94, 9.06, 29.5], [2.3, 9.82, 28.62], [0.65, 3.04, 27.75], [-2.19, 3.04, 27.29], [-0.54, 2.28, 26.42], [-0.8, 4.04, 25.54], [3.94, 9.06, 25.1], [2.3, 9.82, 24.23], [0.65, 3.04, 23.36], [-2.19, 3.04, 22.88], [-0.52, 2.29, 22.0], [-0.78, 4.06, 21.19], [3.94, 9.07, 20.64], [2.21, 9.83, 19.98], [0.65, 3.02, 19.0]], "relaxed_positions_A": [[-4.45, 6.15, 6.66], [-0.66, 12.41, 7.75], [2.45, 10.0, 7.6], [-0.06, 12.46, 10.22], [2.02, 10.36, 10.34], [0.07, 8.49, 10.58], [1.95, 10.9, 13.02], [0.16, 8.88, 13.12], [0.06, 14.41, 13.6], [-0.46, 8.33, 17.44], [-2.37, 6.62, 18.05], [1.46, 12.83, 17.03], [3.12, 6.15, 6.66], [1.24, 4.88, 7.75], [-1.34, 10.0, 7.6], [1.83, 4.93, 10.22], [-1.77, 10.36, 10.34], [-3.72, 8.49, 10.58], [-1.83, 10.85, 13.03], [-3.52, 8.84, 13.23], [2.09, 7.38, 14.07], [-3.71, 9.43, 15.82], [-5.19, 7.41, 16.01], [-2.0, 11.34, 17.94], [-0.66, 6.15, 6.66], [-2.55, 4.88, 7.75], [0.56, 2.46, 7.6], [-1.96, 4.93, 10.22], [0.12, 2.83, 10.34], [3.86, 8.49, 10.58], [0.08, 3.22, 13.06], [3.86, 8.96, 13.1], [-1.59, 7.05, 13.66], [4.46, 8.61, 17.42], [2.03, 7.58, 17.61], [1.32, 5.22, 17.3], [1.78, 5.68, 31.74], [3.18, 4.76, 30.82], [3.03, 6.57, 29.98], [2.05, 4.05, 29.49], [0.41, 4.81, 28.61], [-1.24, 13.1, 27.75], [1.6, 5.56, 27.28], [3.24, 4.8, 26.42], [2.99, 6.56, 25.54], [2.05, 4.04, 25.1], [0.4, 4.8, 24.24], [-1.26, 13.09, 23.35], [1.59, 5.54, 22.9], [3.24, 4.79, 22.01], [3.03, 6.55, 21.23], [2.02, 4.1, 20.64], [0.33, 4.76, 19.81], [-1.28, 12.95, 18.92], [-0.11, 0.66, 31.74], [-4.39, 7.27, 30.82], [1.14, 1.55, 29.98], [0.16, 14.09, 29.49], [4.2, 7.32, 28.61], [-3.13, 8.07, 27.75], [-0.29, 0.54, 27.28], [-4.33, 7.31, 26.42], [1.1, 1.54, 25.54], [0.15, 14.09, 25.1], [4.19, 7.31, 24.22], [-3.16, 8.07, 23.35], [-0.31, 0.52, 22.87], [-4.33, 7.32, 21.98], [1.11, 1.53, 21.15], [0.17, 14.14, 20.58], [4.11, 7.3, 19.84], [-3.16, 7.87, 18.82], [-2.0, 10.7, 31.74], [-0.61, 9.78, 30.82], [-0.75, 11.6, 29.98], [-1.74, 9.07, 29.49], [-3.38, 9.83, 28.61], [0.66, 10.58, 27.75], [-2.19, 10.58, 27.28], [-0.54, 9.82, 26.42], [-0.8, 11.58, 25.54], [-1.74, 9.07, 25.1], [-3.4, 9.82, 24.23], [0.65, 10.59, 23.39], [-2.21, 10.57, 22.89], [-0.54, 9.85, 22.07], [-0.75, 11.6, 21.18], [-1.69, 9.18, 20.67], [-3.4, 9.88, 19.79], [0.9, 10.63, 18.92], [-3.9, 5.68, 31.74], [-2.5, 4.76, 30.82], [-2.64, 6.57, 29.98], [2.05, 11.58, 29.49], [0.41, 12.34, 28.61], [-1.24, 5.56, 27.75], [-4.08, 5.56, 27.28], [-2.43, 4.8, 26.42], [-2.69, 6.56, 25.54], [2.05, 11.58, 25.1], [0.4, 12.34, 24.23], [-1.25, 5.56, 23.38], [-4.1, 5.57, 22.89], [-2.42, 4.82, 22.04], [-2.64, 6.59, 21.23], [2.07, 11.65, 20.71], [0.42, 12.31, 19.84], [-1.52, 5.49, 18.89], [-0.11, 8.19, 31.74], [1.28, 7.27, 30.82], [1.14, 9.09, 29.98], [0.16, 6.56, 29.49], [-1.48, 7.32, 28.61], [2.55, 8.07, 27.75], [-0.29, 8.07, 27.28], [1.35, 7.31, 26.42], [1.1, 9.07, 25.54], [0.15, 6.55, 25.1], [-1.5, 7.31, 24.23], [2.54, 8.07, 23.37], [-0.31, 8.06, 22.91], [1.37, 7.29, 22.06], [1.09, 9.08, 21.26], [0.23, 6.56, 20.68], [-1.39, 7.4, 19.98], [2.23, 7.93, 19.19], [-2.0, 3.17, 31.74], [-0.61, 2.25, 30.82], [-0.75, 4.06, 29.98], [3.94, 9.07, 29.49], [2.3, 9.83, 28.61], [0.66, 3.05, 27.75], [-2.19, 3.05, 27.28], [-0.54, 2.29, 26.42], [-0.8, 4.05, 25.54], [3.94, 9.07, 25.1], [2.3, 9.83, 24.23], [0.64, 3.04, 23.36], [-2.19, 3.04, 22.89], [-0.52, 2.29, 22.01], [-0.79, 4.06, 21.2], [3.94, 9.09, 20.66], [2.21, 9.84, 19.99], [0.7, 3.04, 18.99]], "largest_force_eV_per_A": 0.033}, "notes_on_the_results": {"warnings": ["The joined cell has rearranged, moving an atom of Te in SiTe₂ by 2.3 Å, and another search could end elsewhere.", "The crystals have begun to react or mix, and the values include that. These atoms have lost at least half of their shortest bonds to their own crystal, and are bonded to the other: 1 Si of SiTe₂ (from Te to O) and 1 Te of SiTe₂ (from Si to O).", "Alone, the slab of SiTe₂ has rearranged, moving an atom of Te by 2.5 Å. Its bare levels are that slab's, and the work is measured against it."]}, "run_times": ["structure search with the learned potential PET-MAD and D3 (144 atoms): 456 s on 16 vCPUs (AMD EPYC).", "r²SCAN+rVV10 relaxation of a slab in our DFT code, 3 runs (36 to 144 atoms): 58 to 345 s each on 16 vCPUs (AMD EPYC).", "r²SCAN+rVV10 single point of a slab in our DFT code, 3 runs (36 to 144 atoms): 46 to 262 s each on 16 vCPUs (AMD EPYC)."]}